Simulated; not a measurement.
{"material": "amorphous Si₈₀N₂₀ at 2.373 g/cm³", "nominal_atomic_percent": {"N": 20.0, "Si": 80.0}, "how_its_cells_were_made": "Learned potentials (NEPs) cooled 6 melts of about 100 atoms (starting temperature 2700 to 3200 K) at 5.1 to 90 K/ps, at the stated density. Of several coolings of each, the amorphous one of lowest energy was annealed by the learned potential PET-MAD. The amorphous ones were 4 from NEP89 and 2 from the NEP fitted to PBEsol. VASP, in r²SCAN+rVV10 without spin, then relaxed each glass's atoms at 0 K. Springs hindered gas molecules from forming while it was hot. The density is an input. So fast a quench leaves far more dangling bonds than a real film has, and the composition may really crystallise or unmix.", "cells": 6, "density": {"method": "It's an input.", "g_per_cm3": 2.37}, "pressure": {"method": "The static pressure at that density, in r²SCAN+rVV10 by our DFT code.", "known_error": "It was within 1.5 GPa of VASP's in 19 films. It depends on the quench, and isn't a prediction of a deposited film's stress.", "gpa": -2.2}, "thermal_conductivity": {"method": "Calculated by the harmonic theory of Allen and Feldman, in r²SCAN+rVV10 without spin, by our plane-wave PAW DFT code. That relaxed each cell's atoms again at its volume, to 0.003 eV/Å, and found its force constants by perturbation theory, at 500 eV and the k-point (¼, ¼, ¼). They were interpolated to 4×4×4 wavevectors, with the long-ranged forces of the Born charges. Those forces are left out in cells 1, 4, 5 and 6, where the filled and empty levels at that k-point, which may be a defect's, lie within 0.5 eV, and the levels there are smeared by 0.05 eV. A mode's diffusivity sums its couplings to the others by the heat flux, and we gave that sum's delta function a Gaussian's standard deviation of 1.2 to 1.3 meV, which is four spacings of the lower half of the modes. The modes have Bose–Einstein statistics, and the structure is frozen at every temperature. Anharmonicity, the long free paths of sound waves, any electrons' heat and a film's interfaces are left out.", "known_error": "It failed its check, and can read far too low. For 17 films of silicon nitride, silicon and carbon at room temperature, it gave a median 0.7 of the measured value, and 0.4 to 1.0 for eight in ten. It told them apart no better than one constant does. Hydrogenated silicon came out at a third of the measured value, and a bulk diamond-like carbon at under a tenth. Three carbon films read 0.8 to 1.5 at room temperature, and 0.4 to 0.9 at 100 K.", "numerical_tests": "In tests on ten networks' cells, more k-points moved the value at 300 K by 1% or less, and the Born charges' forces by up to 3%. Twice the atoms raised silicon's by 11%. VASP's force constants, with our own sum, agreed within about 1% in one cell.", "cautions": ["Some of these results are doubtful; see the notes after them."], "at_300_k_w_per_m_k": 0.767, "its_standard_error_over_the_cells": 0.01, "by_cell_at_300_k_w_per_m_k": {"1": 0.724, "2": 0.766, "3": 0.746, "4": 0.793, "5": 0.798, "6": 0.774}, "thermal_diffusivity_at_300_k_mm2_per_s": 0.444, "by_temperature_w_per_m_k": {"100 K": 0.432, "150 K": 0.587, "200 K": 0.677, "250 K": 0.732, "300 K": 0.767, "400 K": 0.806, "500 K": 0.826, "600 K": 0.838}, "notes_on_the_results": {"cautions": ["In cells 2 and 4, halving or doubling the Gaussian changes the value at 300 K by 10%.", "In every cell, halving or doubling the Gaussian changes the value at 100 K by 13 to 18%."]}}, "minimum_thermal_conductivity": {"method": "Cahill and Pohl's formula, for comparison, with the speeds of sound from Voigt's averages of VASP's r²SCAN+rVV10 elastic constants. For those a learned potential proposed how the ions follow a strain.", "known_error": "For 17 films, the value at 300 K was a median 0.75 of the measured one, and 0.55 to 1.5 for eight in ten. It told them apart no better than one constant does.", "longitudinal_and_transverse_speeds_km_per_s": [7.98, 4.69], "at_300_k_w_per_m_k": 1.1, "at_high_temperature_w_per_m_k": 1.4}, "thermodynamics": {"method": "Our harmonic sums over the same r²SCAN+rVV10 modes of our DFT code, at constant volume.", "known_error": "They weren't checked against measurements. They leave out anharmonicity, expansion, the glass transition and the configurational entropy.", "heat_capacity_j_per_g_k": {"100 K": 0.265, "150 K": 0.433, "200 K": 0.563, "250 K": 0.658, "300 K": 0.727, "400 K": 0.817, "500 K": 0.869, "600 K": 0.901}, "vibrational_entropy_at_300_k_j_per_k_and_mole_of_atoms": 17.4, "zero_point_energy_mev_per_atom": 73.3}, "vibrations": {"method": "Our sums over the same harmonic r²SCAN+rVV10 modes and Allen–Feldman diffusivities of our DFT code, with the cells pooled. A participation ratio is 1 where all atoms share a mode's energy equally.", "known_error": "They weren't checked against measurements. In four cells of various glasses, VASP's wavenumbers agreed within about 5 cm⁻¹ (root mean square). So small a cell describes the lowest band poorly, and overstates a localised mode's participation ratio.", "columns": ["per cent of the modes", "their mean diffusivity in mm²/s", "per cent of the conductivity at 300 K", "their mean participation ratio at Γ", "per cent of the infrared intensity at Γ, by the Born charges of cells 2 and 3"], "by_wavenumber_per_cm": {"0 to 100": [3.0, 1.825, 16.7, 0.34, 0.1], "100 to 200": [20.3, 0.636, 37.7, 0.48, 1.4], "200 to 300": [14.8, 0.556, 22.3, 0.51, 1.7], "300 to 400": [18.2, 0.348, 15.5, 0.45, 3.4], "400 to 500": [20.2, 0.148, 6.4, 0.34, 6.7], "500 to 600": [8.2, 0.064, 1.0, 0.17, 3.5], "600 to 700": [2.4, 0.024, 0.1, 0.1, 3.3], "700 to 800": [3.7, 0.025, 0.1, 0.05, 22.3], "800 to 900": [5.2, 0.035, 0.2, 0.07, 36.5], "900 to 1000": [3.3, 0.032, 0.1, 0.06, 19.7], "1000 to 1100": [0.6, 0.003, 0.0, 0.03, 1.4]}}, "run_times": ["r²SCAN+rVV10 relaxation, perturbation theory and Allen–Feldman sums in our DFT code, 4 runs (100 atoms): 603 to 704 s each on 16 vCPUs (AMD EPYC).", "r²SCAN+rVV10 relaxation, perturbation theory with a field and Allen–Feldman sums in our DFT code, 2 runs (100 atoms): 813 to 834 s each on 16 vCPUs (AMD EPYC)."]}